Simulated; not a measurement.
{"property": "capture of carriers at a defect's level", "host": "monoclinic HfO₂", "formula": "HfO2", "space_group": "P2_1/c", "defect": "C on a site of O next to Sc on a site of Hf", "symbol": "C_O–Sc_Hf", "level": "(-1/-2)", "lies_on": "site 1 of O's 2 kinds (4 Hf at a mean 2.20 Å in the crystal)", "method": "Every value is calculated by DFT, and not measured, in our plane-wave PAW DFT code. Each is under its method's name: the screened hybrid HSE06; DD-r²SCAN, which is r²SCAN with a share of 1/ε∞ = 0.22 of unscreened exact exchange; the middle-range hybrid HISS; or plain r²SCAN, whose gap is too narrow. The cell has 144 sites, on r²SCAN's lattice, with one mean-value k-point and smooth cutoffs centred on 510 eV (HSE06 and HISS) and 540 eV (DD-r²SCAN and r²SCAN). Each charge's start came from a search of many sites, shapes and spins in r²SCAN and HSE06, on an earlier build. HSE06 relaxed those starts. To find two states that a downhill path joins, one charge's structure is then given the other charge and relaxed. Each method relaxed both states at those spins, and followed each along the line through the minima, with closed shells kept unpolarised. Lower electronic states were searched for at both minima's structures, and not at the other points. The points take a looser SCF tolerance than the default, which moved a test's energy by under 0.2 meV. Where the carrier leaves its orbital on the defect, the difference of the two curves is extended as a straight line. Levels have Kumagai and Oba's correction (Phys. Rev. B 89, 195205), and count from that method's own band edges. The ions beyond the cell are added, as a second vibration that a point charge displaces, to the relaxation energies, Huang–Rhys factors, light, barriers and cross-sections. Cross-sections follow Alkauskas, Yan and Van de Walle (Phys. Rev. B 90, 075202), on each method's anharmonic curves. All take HSE06's electron–phonon coupling with the bands within 26 meV of the edge, uncorrected for the cell's charge, and a point charge's Sommerfeld factor at HSE06's harmonic mean mass. That analysis is by our own code. There is no spin–orbit coupling, dispersion term, vibrational entropy or narrowing of the gap by vibrations.", "lab_check": {"result": "This kind missed most of the marks that were set before it was compared with measurements. Only its levels passed. The figures are HSE06's, mostly for Si, Ge and GaN, and no gate oxide or silicon nitride was checked.", "levels": "Passed in HSE06 and DD-r²SCAN, and missed in the other two. 55 of 57 were found, and missed by 0.13 eV on average (10% of the gap), and by up to 0.67. DD-r²SCAN's missed by 0.13, HISS's by 0.18 and r²SCAN's by 0.28. Differences within a host missed by 0.14 eV, which is 90% of their mean size, though those over 0.2 eV had the right sign in 93% of pairs. The only three in oxides (Ga₂O₃ and ZnO) were all about 0.4 eV too shallow (34 to 71% of their depth). HSE06's gaps of GaN and AlN are 8% too narrow, and the other hybrids' 5 to 16% too wide. Oxides' gaps may be further off.", "relaxation_energies": "Missed. 20 were too large by 0.17 eV on average (53% of the measured mean), as an offset and not a factor, and the other hybrids' were larger still. In GaN about 0.07 eV of that comes from how the measured ones are defined. Changes within a host were good to 28%, and those over 0.1 eV had the right sign in 96% of pairs. Ten phonon energies were 37% too low, largely as they leave out the ions beyond the cell.", "light": "Missed. All 16 energies were too low, by 0.45 eV on average (17%; DD-r²SCAN's missed by 12% and HISS's by 11%) and by up to 1.3 in ZnO, though changes over 0.2 eV within a host all had the right sign. Ten widths in GaN were within 11% on average, but their order was unreliable.", "cross_sections": "Missed badly. 30 of 44 got a value. The 16 that release under three times their relaxation energy were off by a median factor of 10, and by up to 10⁵. The other 14 were off by a median factor of about 6,000, and by up to 10¹⁰ or more, nearly all too low, as were all 7 at attractive centres.", "barriers": "Missed. The cross-sections' own had a value for only 11, which missed by 0.02 eV on average, or as much as their size. Of the 16 classical barriers on the curves, 8 were under 0.1 eV, and the rest were 0.12 to 2.3 eV. So a high barrier or a small cross-section here doesn't show that the real capture is slow."}, "known_error": "A random sample, of 69 levels of 25 defects, was repeated in HSE06 in a cell about twice as large, at one k-point. In gaps over 2 eV the levels moved by 0.3% of the gap on average, the relaxation energies by 1.5% of their mean and the barriers by 5% of theirs. In narrower gaps those were 1.3%, 7% and 27%, the last mostly in a few cases. Cross-sections typically moved under twofold, but at worst by over 10⁵ (in Ge). By the later, fuller set of those repeats, about one in nine distances between the minima, and one in seven Huang–Rhys factors, moved by 10% or more. Searching 26 crossings in all coordinates changed their barriers by about 20% of their mean, and lowered 5 by over 0.1 eV. In a small cell, VASP's HSE06 repeated 172 sums of the two relaxation energies to 0.3% of their mean in the wider gaps, and to 0.5% in the narrower. In one more it ended in another electronic state, and was 55% higher. A barrier that rests on an extended curve is rough. Searching 61 defects again, with three times the random moves, found a lower state at 7 of their 183 stable charges (4%).", "definitions": "Q is the mass-weighted distance along the straight line from the higher charge's minimum (x = 0) to the lower's (x = 1). A charge's relaxation energy is its energy at the other's structure above its own minimum. Its phonon energy is from the cell's curvature along Q about that minimum, and its Huang–Rhys factor counts the phonons in its relaxation. A barrier on the curves is the least classical energy at which the two states meet, with the carrier at its band's edge. Tunnelling or a crossing off the line can make a real activation energy far lower, and a repulsive centre's field adds to it. Marcus's is (released − λ)²/4λ, for the mean relaxation energy λ, where the two are within twofold. A capture is inverted if it releases more than the final charge's relaxation energy. Light's energies are vertical ones, between the level and that band's edge. They're given where they lie in the gap and both charges keep the carrier on the defect, and don't show that it glows. A width is at half height, for a Gaussian. It takes one vibration along the line for all those in the cell, and so is narrower than they would give wherever soft and stiff ones both take part. A cross-section is for direct capture by many phonons alone, into one final structure, and is the coefficient over √(3kT/m), with the density-of-states mass. It leaves out capture through excited or hydrogen-like states, other vibrations, Auger capture and light, so a real one can be far larger. The carrier is taken to be in its band, though many oxides trap holes by themselves. A host's atom between the sites, with an empty site beside it, has sometimes just swung aside by about 1 Å, with its bonds whole. A small v is a vacancy.", "notes_with_values_in_HSE06_unless_they_name_another_method": ["In this host HSE06 traps a hole with no defect, about 0.11 eV from its band's edge. So a defect binds one only by as much as its level is deeper than that.", "Some of these results are doubtful; see the notes after them."], "band_gap_eV": {"HSE06": 5.72, "DD-r²SCAN": 6.58, "HISS": 6.58, "r²SCAN": 4.59}, "level_above_valence_band_eV": {"HSE06": 3.2, "DD-r²SCAN": 3.48, "HISS": 3.74, "r²SCAN": 2.26}, "distance_between_the_minima_u½Å": {"HSE06": 4.86, "DD-r²SCAN": 4.8, "HISS": 4.79, "r²SCAN": 4.83}, "longest_move_of_an_atom_Å": {"HSE06": 0.46, "DD-r²SCAN": 0.46, "HISS": 0.46, "r²SCAN": 0.45}, "part_of_each_relaxation_energy_from_ions_beyond_the_cell_eV": 0.28, "states": [{"charge": -1, "net_spin_μB": 0, "structure_in_HSE06": "One C lies 0.47 Å from a 4-fold site of O, with 1 O at 1.63 Å, 3 Hf at 2.08 to 2.26 Å and 1 Sc at 2.42 Å. One Sc lies on a 7-fold site of Hf, with 6 O at 2.08 to 2.34 Å and 1 C at 2.42 Å. Those two atoms are 2.42 Å apart.", "relaxation_energy_eV": {"HSE06": 1.87, "DD-r²SCAN": 1.88, "HISS": 1.93, "r²SCAN": 1.62}, "phonon_energy_meV": {"HSE06": 38, "DD-r²SCAN": 38, "HISS": 39, "r²SCAN": 35}, "Huang_Rhys_factor": {"HSE06": 45.0, "DD-r²SCAN": 46.0, "HISS": 45.0, "r²SCAN": 42.0}}, {"charge": -2, "net_spin_μB": 1, "structure_in_HSE06": "One C lies on a 4-fold site of O, with 3 Hf at 2.14 to 2.21 Å, 1 Sc at 2.19 Å and 4 O at 2.50 to 2.76 Å. One Sc lies on a 7-fold site of Hf, with 6 O at 2.07 to 2.37 Å and 1 C at 2.19 Å. Those two atoms are 2.19 Å apart.", "relaxation_is_a_rough_one_from_an_extended_curve_in": "HSE06 and r²SCAN", "relaxation_energy_eV": {"HSE06": 3.18, "DD-r²SCAN": 3.17, "HISS": 3.25, "r²SCAN": 2.97}, "phonon_energy_meV": {"HSE06": 34, "DD-r²SCAN": 35, "HISS": 35, "r²SCAN": 32}, "Huang_Rhys_factor": {"HSE06": 89.0, "DD-r²SCAN": 87.0, "HISS": 87.0, "r²SCAN": 87.0}}], "electron_capture": {"reaction": "C_O–Sc_Hf(-1) + e⁻ → C_O–Sc_Hf(-2)", "centre": "repulsive", "energy_released_eV": {"HSE06": 2.52, "DD-r²SCAN": 3.1, "HISS": 2.84, "r²SCAN": 2.33}, "barrier_rests_on_an_extended_curve_in": "HSE06, DD-r²SCAN, HISS and r²SCAN", "barrier_on_the_curves_eV": {"HSE06": 0.04, "DD-r²SCAN": 0.0, "HISS": 0.03, "r²SCAN": 0.04}, "Marcus's_barrier_eV": {"HSE06": 0.0, "DD-r²SCAN": 0.03, "HISS": 0.01, "r²SCAN": 0.0}, "absorbed_light_that_frees_the_carrier_eV": {"HSE06": 4.39, "DD-r²SCAN": 4.98, "HISS": 4.77, "r²SCAN": 3.95}, "direct_multiphonon_cross_section_at_300_K_cm²": {"HSE06": 4.4e-17, "DD-r²SCAN": 1.6e-16, "HISS": 6e-17, "r²SCAN": 4.5e-17}, "its_range_among_the_hybrids_in_decades": 0.6, "in_HSE06": {"coupling_eV_per_u½Å": 0.023, "coupling_taken_at": "C_O–Sc_Hf(-2)", "Sommerfeld_factor_at_300_K": 0.009, "coefficient_at_300_K_cm³_per_s": 4.2e-10, "cross_section_cm²": {"150 K": 7.5e-18, "450 K": 9.9e-17}, "its_activation_energy_near_300_K_eV": 0.06}}, "hole_capture": {"reaction": "C_O–Sc_Hf(-2) + h⁺ → C_O–Sc_Hf(-1)", "centre": "attractive", "energy_released_eV": {"HSE06": 3.2, "DD-r²SCAN": 3.48, "HISS": 3.74, "r²SCAN": 2.26}, "barrier_on_the_curves_eV": {"HSE06": "not found, as the level stops moving", "DD-r²SCAN": "not found, as the level stops moving", "HISS": "not found, as the level stops moving"}, "Marcus's_barrier_eV": {"HSE06": 0.05, "DD-r²SCAN": 0.09, "HISS": 0.13, "r²SCAN": 0.0}, "emitted_light_eV": {"HSE06": 1.33, "DD-r²SCAN": 1.6, "HISS": 1.8, "r²SCAN": 0.63}, "its_width_at_0_K_eV": {"HSE06": 0.45, "DD-r²SCAN": 0.47, "HISS": 0.45, "r²SCAN": 0.44}, "doubts_on_the_cross_section": "In r²SCAN the curves cross close to the minimum at which the coupling was taken, where a coupling that is linear in the move vanishes, so the cross-section may be off tenfold or more, mostly by being too small. An attractive centre often captures much faster through its hydrogen-like states.", "direct_multiphonon_cross_section_at_300_K_cm²": {"r²SCAN": 1.7e-17}, "in_HSE06": {"coupling_eV_per_u½Å": 0.0049, "coupling_taken_at": "C_O–Sc_Hf(-2)", "Sommerfeld_factor_at_300_K": 30.0}}, "agreement_between_methods": {"the_level_lies": {"in the gap's upper half": "HSE06, DD-r²SCAN and HISS", "in the gap's lower half": "r²SCAN"}, "the_electron's_capture_is": {"not inverted": "HSE06, DD-r²SCAN, HISS and r²SCAN"}, "the_hole's_capture_is": {"inverted": "HSE06, DD-r²SCAN, HISS and r²SCAN"}, "range_of_λ_among_the_hybrids_as_percent_of_its_mean": 3}, "atoms_in_HSE06": {"orbital_that_takes_the_carrier": "By Löwdin's projections at x = 0.5 and one k-point, which can make like atoms differ, it has 48% on C1 (mostly p), 17% on O1 (mostly p), 10% on Sc1 (mostly d) and 5% on Hf3 (mostly d), and 2% on the half of the atoms that is furthest from the defect.", "bonds_and_near_distances_that_change_most_Å_from_-1_to_-2": ["O1–C1 1.631 → 2.495", "Hf4–O1 2.447 → 2.031", "C1–Sc1 2.416 → 2.194", "Hf2–O10 2.117 → 2.225", "Hf3–C1 2.262 → 2.180", "Hf4–O11 2.104 → 2.185"], "columns": "atom | place at x = 0, in Å from the defect's middle | move to x = 1, in Å | moments at x = 0 and 1, in μB | Bader charges likewise", "nearest_atoms": ["C1 | -0.50 -0.78 -0.78 | 0.41 0.08 0.14 | 0.00 0.54 | -1.18 -1.61", "Sc1 | 0.50 0.78 0.78 | 0.05 0.04 0.04 | 0.00 0.11 | 2.15 2.10", "O1 | -1.92 -1.19 -1.45 | -0.46 0.06 -0.07 | 0.00 0.08 | -1.19 -1.34", "O2 | 2.24 -0.33 1.08 | 0.06 0.01 0.01 | 0.00 0.02 | -1.36 -1.36", "Hf1 | -1.67 -1.85 0.57 | 0.06 0.08 -0.15 | 0.00 0.04 | 2.61 2.63", "O3 | 1.75 2.30 0.05 | 0.00 0.02 0.01 | 0.00 0.00 | -1.36 -1.36", "Hf2 | -1.14 0.53 -2.36 | -0.03 -0.14 0.13 | 0.00 0.08 | 2.65 2.66", "O4 | -1.05 1.91 1.78 | 0.01 0.02 0.03 | 0.00 0.00 | -1.41 -1.42", "O5 | 1.30 1.46 2.68 | 0.02 0.01 0.04 | 0.00 0.01 | -1.35 -1.36", "Hf3 | 0.90 -2.21 -1.82 | 0.05 0.00 0.00 | 0.00 0.05 | 2.70 2.67", "O6 | -0.55 -0.81 2.09 | -0.01 0.01 -0.01 | 0.00 0.01 | -1.40 -1.39", "O7 | -0.57 1.98 -0.92 | -0.05 -0.01 0.03 | 0.00 0.00 | -1.40 -1.40", "O8 | -0.57 -3.49 -0.79 | 0.00 0.05 -0.04 | 0.00 0.00 | -1.40 -1.41", "O9 | 0.40 -0.74 -3.34 | -0.03 -0.03 0.02 | 0.00 0.01 | -1.41 -1.41", "O10 | -0.07 1.95 -3.52 | -0.04 -0.04 0.05 | 0.00 0.00 | -1.41 -1.41", "Hf4 | -4.09 -2.27 -1.80 | 0.03 0.04 0.00 | 0.00 0.01 | 2.76 2.76", "O11 | -5.65 -3.34 -0.88 | -0.03 -0.01 0.03 | 0.00 0.00 | -1.40 -1.42"]}, "curves_in_HSE06": {"columns": "x | Q in u½Å | the cell's energy in eV above its own minimum, of C_O–Sc_Hf(-1) | of C_O–Sc_Hf(-2). Brackets mark a point that the curve leaves out, as one charge's electrons are changing their state there or before it, and a dash one that wasn't obtained.", "points": ["-0.55 | -2.67 | 2.684 | –", "-0.44 | -2.16 | 1.466 | –", "-0.32 | -1.57 | 0.632 | –", "-0.24 | -1.15 | 0.302 | (3.122)", "0.00 | 0.00 | 0.000 | (2.672)", "0.25 | 1.21 | 0.179 | 1.712", "0.50 | 2.43 | 0.559 | 0.786", "0.75 | 3.64 | 1.032 | 0.202", "1.00 | 4.86 | 1.582 | 0.000", "1.21 | 5.87 | 2.027 | 0.142", "1.44 | 6.97 | (2.675) | 0.580", "1.67 | 8.12 | – | 1.506", "1.85 | 8.99 | – | 2.622"]}, "host_crystal": {"primitive_cell_Å": ["5.1136 0.0000 -0.0068", "0.0000 5.1816 0.0000", "-0.8647 0.0000 5.2237"], "supercell_matrix": [[-1, 2, -1], [1, 2, 1], [2, -1, -1]], "nearest_image_Å": 12.4, "means_over_directions_in_r²SCAN": {"optical_permittivity": 4.55, "static_permittivity": 17.6, "mean_longitudinal_optical_phonon_meV": 83}, "masses_of_one_band_and_valley_in_HSE06": {"electron": {"density_of_states": 1.6, "harmonic_mean": 1.3}, "hole": {"density_of_states": 3.1, "harmonic_mean": 2.7}}}, "notes_on_the_results": {"notes_with_values_in_HSE06_unless_they_name_another_method": ["C_O–Sc_Hf(-1) is never the lowest charge (a negative U), by at least 0.33 eV: 0 and -2 are equal at 3.43 eV from the valence band's edge, though their lowest states and its own aren't all on one kind of site.", "In r²SCAN the search's lowest C_O–Sc_Hf(-1) had a net spin of 2 μB, but that method's values here are at HSE06's spin.", "At the other charge's structure C_O–Sc_Hf(-1) has a lower electronic state than the one whose values are given: by 0.63 eV in HSE06 (net spin 2 μB), 0.66 eV in DD-r²SCAN (net spin 0 μB), 0.76 eV in HISS (net spin 2 μB) and 0.64 eV in r²SCAN (net spin 2 μB).", "This C_O–Sc_Hf(-2) lies 0.09 eV above the lowest that was found at that charge, and so is metastable. The level between the two charges' lowest states is at 3.10 eV from the valence band's edge.", "In the search for starts this pair at -1 and -2 lay above its separated parts at every Fermi level, so there it isn't bound, and would last only while they can't move.", "In HSE06, DD-r²SCAN and HISS the level stops moving along the line before it reaches the valence band. An excited state, which an extended curve may follow, or other motions could still take it there, so this doesn't show that holes are captured slowly.", "In DD-r²SCAN and HISS the carrier changes its orbital on the defect between the minima. The curves keep to one orbital, so barriers beyond that change are less sure."]}, "run_times": ["HSE06 relaxation and search for lower electronic states in our DFT code, 4 runs (144 atoms): 31 to 318 s each on one H100.", "HSE06 in our DFT code: both charges' relaxations, the points of both curves, and the searches for lower electronic states (144 atoms): 303 s on one H100.", "HSE06 relaxation of the perfect supercell, and band edges in the primitive cell, in our DFT code (144 atoms): 19 s on one H200.", "HSE06 electron–phonon couplings with the band edges in our DFT code (144 atoms): 188 s on one H100.", "DD-r²SCAN in our DFT code: both charges' relaxations, the points of both curves, and the searches for lower electronic states (144 atoms): 370 s on one H100.", "DD-r²SCAN relaxation of the perfect supercell, and band edges in the primitive cell, in our DFT code (144 atoms): 17 s on one H200.", "HISS in our DFT code: both charges' relaxations, the points of both curves, and the searches for lower electronic states (144 atoms): 370 s on one H100.", "HISS relaxation of the perfect supercell, and band edges in the primitive cell, in our DFT code (144 atoms): 49 s on one H200.", "r²SCAN in our DFT code: both charges' relaxations, the points of both curves, and the searches for lower electronic states (144 atoms): 1,516 s on 32 vCPUs (Intel Xeon 6975P-C).", "r²SCAN relaxation of the perfect supercell, and band edges in the primitive cell, in our DFT code (144 atoms): 20 s on 32 vCPUs (AMD EPYC)."]}